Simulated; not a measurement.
{"formula": "Bi2FeO(SeO3)2Cl3", "space_group": "P2_1/m", "property": "band gap", "method": {"name": "HSE06, without phonons or spin–orbit coupling, but for the values that name the coupling", "program": "dft", "known_error": "In our tests on 44 magnetic insulators of 3d metals, HSE06 missed the measured gap, mostly an edge of absorption, by 0.7 eV on average, and was usually too wide."}, "notes": ["HSE06's band edges were sought on its k-mesh, at points where the ground state's bands lie at or near their edges, and where its own levels pointed to a narrower gap. So a place that symmetry doesn't fix is usually taken from those bands, and is only rough.", "Excitations within a partly filled d shell can absorb light far below this gap.", "That is with the moments along c, and is only an estimate, since a magnet's band edges may be other states in the two methods.", "Coordinates of k are in the reciprocal axes of the conventional cell.", "The remaining notes are on the crystal's structure and ground state.", "r²SCAN+U+rVV10 can choose the wrong magnetic order, or give one to a crystal that really has none."], "structure": {"cell": {"a": 8.518, "b": 7.123, "c": 8.599, "beta": 107.11}, "sites": [["Bi", "2e", 0.2176, 0.25, 0.7717], ["Bi", "2e", 0.3083, 0.25, 0.2605], ["Fe", "2a", 0, 0, 0], ["Se", "2e", 0.7584, 0.25, 0.6781], ["Se", "2e", 0.8935, 0.25, 0.2889], ["Cl", "2e", 0.48, 0.25, 0.0275], ["Cl", "4f", 0.3824, 0.0142, 0.6182], ["O", "2e", 0.099, 0.25, 0.3759], ["O", "2e", 0.1059, 0.25, 0.0187], ["O", "2e", 0.934, 0.25, 0.6288], ["O", "4f", 0.1294, 0.5616, 0.8436], ["O", "4f", 0.2068, 0.562, 0.185]], "relaxed_in": "r²SCAN+U+rVV10 (U = 2.5 eV on Fe)", "starting_structure": "a measured one from the Crystallography Open Database"}, "values": {"band_gap_eV": 3.09, "gap_type": "indirect, but nearly direct", "valence_top_at": "near k = (0.33, 0.33, −0.33)", "conduction_bottom_at": "zone-boundary point k = (0.5, 0.5, 0)", "least_direct_gap_eV": 3.11, "least_direct_gap_at": "near k = (0.33, 0.33, −0.33)", "band_gap_with_spin_orbit_eV": 2.99, "sizes_of_the_largest_moments_within_atomic_spheres_μB": {"Fe": 4.02}}, "ground_state": {"method": "r²SCAN+U+rVV10", "program": "dft", "energy_above_hull_meV_per_atom": 0, "band_gap_eV": 2.31, "band_gap_with_spin_orbit_eV": 2.21, "magnetic_order": "antiferromagnetic"}, "notes_on_the_results": {"notes": ["The gap with spin–orbit coupling is HSE06's, less the 0.10 eV that the coupling takes from the gap in r²SCAN+U+rVV10 on this structure."]}, "run_times": {"this_property": ["HSE06 single point with band energies (30 atoms, 18 k-points, bands at 8 k-points, spin-polarised): 99 s on 16 vCPUs (AMD EPYC)."]}}